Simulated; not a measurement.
{"formula": "Ta4Ir5Sb5", "space_group": "I-4", "property": "spin–orbit splittings at the band edges", "method": {"name": "r²SCAN with spin–orbit coupling", "program": "dft", "known_error": "In our tests on 11 semiconductors with no atom heavier than tellurium, r²SCAN's split-off energies were typically 5% under the measured ones (in Carrier and Wei, arXiv:cond-mat/0403409), while its gaps are usually too narrow, and its spin splittings have had only one test against measurement (Sakano et al., arXiv:1205.3005)."}, "notes": ["The bands, and so the gap, were made self-consistent with spin–orbit coupling, with no atom moved.", "Coordinates of k are in the reciprocal axes of the conventional cell."], "caution": "The crystal's structure or ground state is in some doubt; see the notes after the results.", "values": {"r²SCAN_gap_without_the_coupling_eV": 1.13, "r²SCAN_gap_with_the_coupling_eV": 1.11, "valence_top_at": "near k = (0.54, 0.08, 0.46)", "conduction_bottom_at": "near k = (0.5, 0.46, 0)", "valence_spin_splitting_meV": 30, "valence_spin_splitting_coefficient_α_eV_Å": 0.26, "conduction_spin_splitting_meV": 9, "conduction_spin_splitting_coefficient_α_eV_Å": 0.17}, "structure": {"cell": {"a": 9.732, "c": 6.221}, "sites": [["Ta", "8g", 0.0974, 0.1983, 0.2538], ["Ir", "2a", 0, 0, 0], ["Ir", "8g", 0.1089, 0.715, 0.4758], ["Sb", "2c", 0, 0.5, 0.25], ["Sb", "8g", 0.089, 0.2185, 0.7572]], "relaxed_in": "r²SCAN", "starting_structure": "a calculated one from the Open Quantum Materials Database"}, "ground_state": {"method": "r²SCAN", "program": "dft", "energy_above_hull_meV_per_atom": 0, "magnetic_order": "none"}, "notes_on_the_results": {"notes": ["Without the coupling, neither edge is a threefold level that lies clear of the other bands, so no split-off energy is given.", "Spins at the valence edge: the band's two branches lie 30 meV apart. The edge lies 0.073 Å⁻¹ from the zone-boundary point k = (0.5, 0, 0.5), where time reversal makes them meet, and 6.9 meV higher than the band there. Near that point they part by 2αk, with a linear coefficient α of 0.26 eV Å roughly along [1 1 −3], 0.09 roughly along [3 1 2], and next to nothing at right angles to both. The spins mix Rashba's pattern with Dresselhaus's. Their component along any one axis makes up at most 84% of their squared length, with each direction of k weighted by its splitting squared. The points that are equivalent to it, or nearly, have other axes, and over them all the share is 36%. Rashba's pattern makes up 46% of the spins' squared length, with the same weights.", "Spins at the conduction edge: the band's two branches lie 8.7 meV apart. The edge lies 0.027 Å⁻¹ from the zone-boundary point k = (0.5, 0.5, 0), where time reversal makes them meet, and 2.0 meV lower than the band there. Near that point they part by 2αk, with a linear coefficient α of 0.17 eV Å roughly along [1 −3 0] and next to nothing across it. The spins keep mostly to one axis, along [2 −3 0]. Their component along it makes up 95% of their squared length, with each direction of k weighted by its splitting squared. The points that are equivalent to it, or nearly, have other axes, and over them all the share is 49%. Rashba's pattern makes up 8% of the spins' squared length, with the same weights.", "The remaining notes are on the crystal's structure and ground state.", "Without spin–orbit coupling, a narrow gap in r²SCAN of a compound of Sb, Te, Hg or Tl can be too wide as well as too narrow."]}, "run_times": {"this_property": ["r²SCAN+SOC single point with band energies (14 atoms, 32 k-points, with a search for the band edges over many further k-points): 42 s on 16 vCPUs (AMD EPYC)."]}}